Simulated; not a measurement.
{"formula": "Fr3CoH6", "space_group": "Fm-3m", "property": "spin–orbit splittings at the band edges", "method": {"name": "r²SCAN with spin–orbit coupling", "program": "dft", "known_error": "In our tests on 11 semiconductors with no atom heavier than tellurium, r²SCAN's split-off energies were typically 5% under the measured ones (in Carrier and Wei, arXiv:cond-mat/0403409), while its gaps are usually too narrow, and its spin splittings have had only one test against measurement (Sakano et al., arXiv:1205.3005)."}, "notes": ["The bands, and so the gap, were made self-consistent with spin–orbit coupling, with no atom moved.", "The crystal has an inversion, which with time reversal keeps every level twofold, so no band's spins are split.", "The remaining notes are on the crystal's structure and ground state.", "Nearly all the compounds of Fr from which the hull is built are copies of like elements' compounds, so a missing competing phase is likelier than usual.", "The gap in r²SCAN is typically 20 to 30% too narrow, by our tests."], "values": {"r²SCAN_gap_without_the_coupling_eV": 2.15, "r²SCAN_gap_with_the_coupling_eV": 2.13, "valence_top_at": "Γ", "conduction_bottom_at": "Γ", "valence_split_off_energy_eV": 0.054, "valence_spin_splitting_meV": 0, "valence_spin_splitting_coefficient_α_eV_Å": 0, "conduction_spin_splitting_meV": 0, "conduction_spin_splitting_coefficient_α_eV_Å": 0}, "structure": {"cell": {"a": 9.121}, "sites": [["Fr", "4a", 0, 0, 0], ["Fr", "8c", 0.25, 0.25, 0.25], ["Co", "4b", 0.5, 0.5, 0.5], ["H", "24e", 0.3281, 0, 0]], "relaxed_in": "r²SCAN", "starting_structure": "a guess, made by putting other elements into another crystal's structure, with its cell estimated from like compounds, by learned potentials and a fit to DFT's volumes"}, "ground_state": {"method": "r²SCAN", "program": "dft", "energy_above_hull_meV_per_atom": 0, "magnetic_order": "none"}, "notes_on_the_results": {"notes": ["Without the coupling, the valence edge at Γ is a threefold level. With it, the edge there is twofold, counting spins, and a fourfold level lies 54 meV lower, which is the split-off energy. The coupling has the reverse of its sign in p orbitals, so papers often give this energy a minus sign.", "Without the coupling, the conduction edge isn't a threefold level that lies clear of the other bands, so it gets no split-off energy."]}, "run_times": {"this_property": ["r²SCAN+SOC single point with band energies (10 atoms, 4×4×4 k-mesh, with a search for the band edges over many further k-points): 32 s on 16 vCPUs (Intel Xeon)."]}}